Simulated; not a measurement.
{"formula": "ReB2", "space_group": "P6_3/mmc", "property": "relaxed structure and ground state", "method": {"name": "rVV10", "program": "VASP 6.6.1", "in_general": "The crystal is relaxed with density functional theory in VASP, a plane-wave PAW code, using rVV10, a nonlocal van der Waals functional, with spin. DFT starts from a learned potential's guess (PET-MAD or PET-OMat) where that lies near the starting structure, and from the starting structure too where the guess goes far. A few collinear magnetic orders are tried wherever a moment survives, and the relaxation keeps the starting symmetry unless such an order lowers it. All this is at 0 K, for perfectly ordered crystals, without zero-point energy, spin–orbit coupling or a Hubbard U. VASP gives the energies, forces and stresses, and our own optimiser moves the atoms and the cell, with the stress corrected for the finite cutoff."}, "structure": {"cell": {"a": 2.925, "c": 7.542}, "sites": [["Re", "2c", "1/3", "2/3", 0.25], ["B", "4f", "1/3", "2/3", 0.5468]], "relaxed_in": "rVV10", "starting_structure": "a measured one from the Crystallography Open Database", "before_relaxation": {"space_group": "P6_3/mmc", "cell": {"a": 2.9, "c": 7.478}, "sites": [["Re", "2c", "1/3", "2/3", 0.25], ["B", "4f", "1/3", "2/3", 0.548]]}}, "values": {"volume_Å3_per_atom": 9.32, "density_g_per_cm3": 12.35, "formation_energy_eV_per_atom": -0.375, "band_gap_eV": 0.0, "magnetic_order": "none"}, "measured": ["Measured at an unlisted temperature: a = 2.900 Å and c = 7.478 Å (Acta Crystallographica, 1962; COD 2310090). The relaxed volume is 2.6% larger. In the measured cell, the relaxed fractional coordinates put every atom within 0.01 Å of its measured place."], "notes_on_the_results": {"notes": ["Relaxed ReB₂: space group P6_3/mmc, 6 atoms in the primitive cell, 9.32 Å³ per atom, 12.35 g/cm³", "Neighbours: Re has 8 B (2 at 2.24 and 6 at 2.28 Å) and 6 Re at 2.93 Å. B has 3 B at 1.83 Å and 4 Re (1 at 2.24 and 3 at 2.28 Å).", "Formation energy: −0.375 eV per atom, from hcp Re (space group P6_3/mmc) and α-rhombohedral B (space group R-3m).", "Magnetism: no moments. No lower state came from starting with parallel spins.", "Band gap (rVV10): none, so it is a metal. The density of states at the Fermi level, averaged over about 0.1 eV, is 0.22 per eV per atom."]}, "run_times": {"this_calculation": ["VASP, rVV10 single point, 4 runs (6 atoms): from 23 s (605 k-points, light settings) to 50 s (1,176 k-points) on 16 vCPUs, summing to 2.5 min.", "The learned potential PET-OMat, finite-difference Hessian to precondition DFT's relaxation (6 atoms): 9 s on 4 vCPUs (AMD EPYC).", "VASP, rVV10 relaxation (6 atoms, 400 k-points, 4 steps): 85 s on 16 vCPUs (Intel Xeon).", "VASP, rVV10 single point with band energies (6 atoms, 1,014 k-points, bands at 162 k-points): 1.8 min on 16 vCPUs (Intel Xeon).", "Together these used 93 vCPU-minutes."]}}